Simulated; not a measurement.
{"formula": "C13H11N", "space_group": "P2_1", "property": "electric field gradients and quadrupole couplings", "method": {"name": "r²SCAN+rVV10", "program": "dft", "known_error": "In our tests on 74 crystals, 83 quadrupole couplings of various elements lay typically 10% from the measured ones, and within 25% four times in five, though small ones can be far off."}, "notes": ["The gradients are for atoms at rest. Vzz is the tensor's principal value of largest size. A coupling is the size of eQVzz/h, for the isotope's tabulated quadrupole moment Q (Stone, IAEA, INDC(NDS)-0833, 2021). A site's number counts its element's sites in the structure's order.", "Our tests had no ²H, and no ¹⁴N in a molecule. Where water or a CH₃, NH₃ or NH₄ group turns, a measured coupling is an average, and can be far smaller.", "The remaining notes are on the crystal's structure and ground state.", "In a crystal of molecules, the gap in r²SCAN+rVV10 was typically 35 to 45% narrower than by G₀W₀ in our tests."], "structure": {"cell": {"a": 7.625, "b": 5.705, "c": 10.362, "beta": 106.23}, "sites": [["C", "2a", 0.0148, 0, 0.1859], ["C", "2a", 0.0642, 0.2842, 0.7972], ["C", "2a", 0.0785, 0.6482, 0.9168], ["C", "2a", 0.1536, 0.7275, 0.4202], ["C", "2a", 0.1956, 0.6074, 0.5426], ["C", "2a", 0.2008, 0.0604, 0.2756], ["C", "2a", 0.2312, 0.2179, 0.8857], ["C", "2a", 0.2383, 0.9426, 0.4104], ["C", "2a", 0.2456, 0.5838, 1.0046], ["C", "2a", 0.3206, 0.3667, 0.9891], ["C", "2a", 0.3199, 0.7011, 0.6553], ["C", "2a", 0.3594, 0.0358, 0.525], ["C", "2a", 0.4014, 0.9169, 0.6471], ["H", "2a", 0.0174, 0.8155, 0.929], ["H", "2a", 0.048, -0.0022, 0.6754], ["H", "2a", 0.1303, 0.4405, 0.5485], ["H", "2a", 0.2172, 0.2503, 0.287], ["H", "2a", 0.2895, 0.0493, 0.8728], ["H", "2a", 0.3051, 1.0049, 0.2267], ["H", "2a", 0.3156, 0.702, 0.0843], ["H", "2a", 0.3506, 0.6047, 0.7493], ["H", "2a", 0.4239, 0.2027, 0.5175], ["H", "2a", 0.4499, 0.3113, 0.0567], ["H", "2a", 0.4994, 0.9913, 0.734], ["N", "2a", 0.0248, 0.6377, 0.3081]], "relaxed_in": "r²SCAN+rVV10", "starting_structure": "a measured one from the Crystallography Open Database"}, "values": {"sites": {"C1": {"Vzz_1e21_V_per_m2": 1.95, "asymmetry": 0.49}, "C2": {"Vzz_1e21_V_per_m2": -2.85, "asymmetry": 0.36}, "C3": {"Vzz_1e21_V_per_m2": 2.95, "asymmetry": 0.08}, "C4": {"Vzz_1e21_V_per_m2": -2.86, "asymmetry": 0.35}, "C5": {"Vzz_1e21_V_per_m2": 2.05, "asymmetry": 0.32}, "C6": {"Vzz_1e21_V_per_m2": -0.62, "asymmetry": 0.41}, "C7": {"Vzz_1e21_V_per_m2": 1.99, "asymmetry": 0.35}, "C8": {"Vzz_1e21_V_per_m2": 1.97, "asymmetry": 0.48}, "C9": {"Vzz_1e21_V_per_m2": 2.25, "asymmetry": 0.25}, "C10": {"Vzz_1e21_V_per_m2": 2.84, "asymmetry": 0.17}, "C11": {"Vzz_1e21_V_per_m2": 2.91, "asymmetry": 0.12}, "C12": {"Vzz_1e21_V_per_m2": 2.99, "asymmetry": 0.1}, "C13": {"Vzz_1e21_V_per_m2": 2.29, "asymmetry": 0.22}, "H1": {"Vzz_1e21_V_per_m2": 2.81, "asymmetry": 0.06, "isotope": "2H", "quadrupole_coupling_size_MHz": 0.194, "highest_NQR_line_MHz": 0.149}, "H2": {"Vzz_1e21_V_per_m2": 3.54, "asymmetry": 0.19, "isotope": "2H", "quadrupole_coupling_size_MHz": 0.245, "highest_NQR_line_MHz": 0.195}, "H3": {"Vzz_1e21_V_per_m2": 2.88, "asymmetry": 0.09, "isotope": "2H", "quadrupole_coupling_size_MHz": 0.199, "highest_NQR_line_MHz": 0.153}, "H4": {"Vzz_1e21_V_per_m2": 2.7, "asymmetry": 0.03, "isotope": "2H", "quadrupole_coupling_size_MHz": 0.187, "highest_NQR_line_MHz": 0.142}, "H5": {"Vzz_1e21_V_per_m2": 2.9, "asymmetry": 0.09, "isotope": "2H", "quadrupole_coupling_size_MHz": 0.2, "highest_NQR_line_MHz": 0.155}, "H6": {"Vzz_1e21_V_per_m2": 2.67, "asymmetry": 0.02, "isotope": "2H", "quadrupole_coupling_size_MHz": 0.184, "highest_NQR_line_MHz": 0.139}, "H7": {"Vzz_1e21_V_per_m2": 2.93, "asymmetry": 0.08, "isotope": "2H", "quadrupole_coupling_size_MHz": 0.203, "highest_NQR_line_MHz": 0.156}, "H8": {"Vzz_1e21_V_per_m2": 2.85, "asymmetry": 0.06, "isotope": "2H", "quadrupole_coupling_size_MHz": 0.197, "highest_NQR_line_MHz": 0.151}, "H9": {"Vzz_1e21_V_per_m2": 2.82, "asymmetry": 0.07, "isotope": "2H", "quadrupole_coupling_size_MHz": 0.195, "highest_NQR_line_MHz": 0.149}, "H10": {"Vzz_1e21_V_per_m2": 2.9, "asymmetry": 0.06, "isotope": "2H", "quadrupole_coupling_size_MHz": 0.2, "highest_NQR_line_MHz": 0.153}, "H11": {"Vzz_1e21_V_per_m2": 2.94, "asymmetry": 0.07, "isotope": "2H", "quadrupole_coupling_size_MHz": 0.203, "highest_NQR_line_MHz": 0.156}, "N": {"Vzz_1e21_V_per_m2": -8.99, "asymmetry": 0.11, "Vzz_axis": "at 80° to the line to its nearest atom, an H", "isotope": "14N", "quadrupole_coupling_size_MHz": 4.44, "highest_NQR_line_MHz": 3.46}}}, "ground_state": {"method": "r²SCAN+rVV10", "program": "dft", "energy_above_hull_meV_per_atom": 137, "magnetic_order": "none"}, "notes_on_the_results": {"notes": ["Among the atoms of N, Vzz lies along 2 different directions.", "By Löwdin's projections, N's p orbital along the axis of Vzz holds 1.65 electrons, and the two across it 1.22 each on average. These counts move charge from anions to cations, so they compare only between sites with like neighbours, and to about 0.03 electron. In our tests such counts followed large changes of a gradient, but not always those of about 10%.", "The remaining notes are on the crystal's structure and ground state.", "Its volume ends 8% smaller than in the measured structure from which it began. The calculation leaves out thermal and zero-point expansion."]}, "run_times": {"this_property": ["r²SCAN+rVV10 single point with electric field gradients (50 atoms, 96 k-points): 16 s on 16 vCPUs (Intel Xeon).", "r²SCAN+rVV10 single point (50 atoms, 96 k-points): 33 s on 16 vCPUs (Intel Xeon).", "Together these used 13 vCPU-minutes."]}}